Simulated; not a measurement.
{"formula": "Y3Al4Si2", "space_group": "P-62m", "property": "relaxed structure and formation energy", "method": {"name": "r²SCAN", "program": "dft", "known_error": "On alloys and other crystals with few anions or none in our tests, it missed measured formation enthalpies by 0.05 eV per atom and volumes by 1.5% on average. Its competing phases and elements may have used any of our builds. Put on one zero, their energies agreed within 0.13 meV per atom in nine of ten, but about one magnetic run in fifty ended in another state."}, "notes": ["A learned potential took the relaxation's first steps, and DFT finished it. No distortion of lower symmetry was looked for, except any that an order of spins or orbitals brings, so the crystal may be unstable against one.", "The hull is built from a list of measured and predicted phases of these elements, in the same method. Most of those were relaxed by a learned potential and then loosely by DFT, which in a few left the potential's cell as it was.", "In our tests the cohesive energies of 22 transition metals missed by 0.4 eV per atom on average, and a compound carries its elements' errors in proportion.", "The states at the Fermi level are averaged over about 0.1 eV.", "A label such as Al1 counts that element's sites, in the structure's order.", "The formation energy is relative to hcp Y (ferromagnetic in r²SCAN, unlike the real metal; the moments lower that metal by about 40 meV per Y atom), fcc Al and diamond Si.", "Our list of phases has no other structure of this formula, so none was compared."], "structure": {"cell": {"a": 7.049, "c": 4.151}, "sites": [["Y", "3f", 0.4025, 0, 0], ["Al", "1a", 0, 0, 0], ["Al", "3g", 0.7485, 0, 0.5], ["Si", "2d", "1/3", "2/3", 0.5]], "relaxed_in": "r²SCAN", "before_relaxation": {"source": "a calculated one from the Alexandria database", "space_group": "P-62m", "cell": {"a": 7.093, "c": 4.135}, "sites": [["Y", "3f", 0.4003, 0, 0], ["Al", "1a", 0, 0, 0], ["Al", "3g", 0.7452, 0, 0.5], ["Si", "2d", "1/3", "2/3", 0.5]]}}, "values": {"formation_energy_eV_per_atom": -0.593, "energy_above_hull_meV_per_atom": 46, "cohesive_energy_eV_per_atom": 4.6, "band_gap_eV": 0.0, "states_at_fermi_level_per_eV_per_atom": 0.39, "unenhanced_sommerfeld_coefficient_mJ_per_K2_per_mol_of_atoms": 0.92, "density_g_per_cm3": 4.01, "volume_Å3_per_atom": 19.84, "magnetic_order": "none", "dimensions_of_bonding": 3, "is_polar": false, "nearest_neighbours_Å": {"Al–Si": 2.68, "Al–Al": 2.73, "Y–Al": 2.84}, "neighbours": {"Y": "7 Al (1 at 2.84, 2 at 3.20 and 4 at 3.24 Å) and 4 Si at 2.99 Å", "Al1": "6 Al at 2.73 Å and 3 Y at 2.84 Å", "Al2": "2 Si at 2.68 Å, 4 Al (2 at 2.73 and 2 at 3.07 Å) and 6 Y (2 at 3.20 and 4 at 3.24 Å)", "Si": "3 Al at 2.68 Å and 6 Y at 2.99 Å"}, "shortest_distances_of_other_pairs_Å": {"Y–Y": 3.72}, "lowest_mixture_of_other_formulas": [{"formula": "YAlSi", "space_group": "Cmcm", "share_of_atoms": 0.667, "formation_energy_eV_per_atom": -0.667, "structure_is_from": "the Materials Project"}, {"formula": "YAl2", "space_group": "Fd-3m", "share_of_atoms": 0.333, "formation_energy_eV_per_atom": -0.581, "structure_is_from": "the Materials Project"}], "energy_above_that_mixture_meV_per_atom": 46}, "notes_on_the_results": {"notes": ["The relaxed crystal is itself among the listed phases, one from Alexandria.", "No lower state came from starting with parallel or opposed spins."]}, "run_times": {"relaxation_and_ground_state": ["The learned potential PET-MAD, first guess at the structure, which DFT may not use (9 atoms): 12 s on 4 vCPUs (AMD EPYC).", "r²SCAN single point, 11 runs: from 5 s (9 atoms, 250 k-points, light settings) to 23 s (9 atoms, 225 k-points, spin-polarised, light settings) on 4 vCPUs (AMD EPYC), summing to 2.3 min.", "r²SCAN single point, 3 runs (18 atoms, spin-polarised, light settings): from 12 s (180 k-points) to 16 s (162 k-points) on 16 vCPUs (AMD EPYC), summing to 40 s.", "r²SCAN relaxation (9 atoms, 243 k-points, 6 steps): 19 s on 4 vCPUs (AMD EPYC).", "r²SCAN relaxation (9 atoms, 588 k-points, 4 steps): 8 s on 16 vCPUs (AMD EPYC).", "r²SCAN single point with band energies (9 atoms, 360 k-points, bands at 134 k-points): 7 s on 16 vCPUs (AMD EPYC).", "Together these used 26 vCPU-minutes."]}}